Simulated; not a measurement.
{"formula": "AgGaS2", "space_group": "I-42d", "property": "an insulator's quasiparticle gap, as photoemission measures it", "method": {"name": "G₀W₀, starting from the crystal as relaxed in r²SCAN", "program": "dft", "settings": {"start": "PBE"}, "as_run": ["G₀W₀ from PBE, by the DFT code, on the structure that r²SCAN relaxed in the DFT code, with the screening's full dependence on frequency and without spin–orbit coupling or phonons."], "by_quantity": ["band gap, least direct gap: G₀W₀ from PBE"], "in_general": "One step of many-body perturbation theory corrects a starting functional's band edges for screened exchange and correlation. Excitons, phonons and spin–orbit coupling, which usually lower absorption edges, are left out. Started from r²SCAN it averaged 0.1 eV above 24 simple solids' measured gaps, and started from HSE06 0.3, scattering by 0.2. Those tests extrapolated the basis, where this calculation takes the DFT code's correction for it, and their errors needn't hold where compact d or f levels form a band edge. The DFT code calculates the quasiparticle levels. Our own scripts extrapolate them in k-points, apply the DFT code's correction for the incomplete basis, interpolate the corrections onto the crystal's denser bands, and for heavy atoms may estimate spin–orbit coupling from its effect in r²SCAN.", "caveats": ["One step of GW depends on its start. From PBE it usually leaves gaps too narrow, most with shallow filled d levels, or where it more than doubles PBE's gap."]}, "notes": ["G₀W₀ from PBE, by the DFT code, on the structure that r²SCAN relaxed in the DFT code, with the screening's full dependence on frequency and without spin–orbit coupling or phonons."], "caution": "Some of these results are doubtful; see the notes after them.", "values": {"band_gap_by_G₀W₀_from_PBE_in_eV": 2.32, "least_direct_gap_by_G₀W₀_from_PBE_in_eV": 2.32, "excess_of_the_least_direct_gap_over_the_band_gap_by_G₀W₀_from_PBE_in_eV": 0}, "structure": {"cell": {"a": 5.758, "c": 10.384}, "sites": [["Ag", "4a", 0, 0, 0], ["Ga", "4b", 0, 0, 0.5], ["S", "8d", 0.2894, 0.25, 0.125]], "relaxed_in": "r²SCAN", "starting_structure": "a measured one from the Crystallography Open Database"}, "notes_on_the_results": {"notes": ["Band gap by G₀W₀: 2.32 eV, direct, at Γ.", "In PBE, G₀W₀'s two edge states lie 1.09 eV apart. With bare exact exchange in place of PBE's exchange and correlation they would lie 8.5 eV apart, so screening takes back 6.1 eV. The quasiparticles' weights Z are 0.75 at the top and 0.79 at the bottom.", "Convergence: 64 k-points, with the screening and the empty bands cut off at 100 eV, give an unconverged 1.97 eV between the final edge states. Extrapolating the mesh, from 32 and 64 points, changes that by +0.04 eV. The DFT code's own correction for the incomplete basis, taken from two further runs on that finer mesh, one without it and one with it and with the program's own choice of bands and screening cutoff, changes those states' separation by +0.31 eV. The numerical error is about ±0.25 eV, mostly from the basis. That error's share from the basis isn't measured for this crystal, but is taken as 40% of the correction, and at least 0.25 eV.", "The compact d levels of Ag converge very slowly with the basis in GW, so where they form a band edge, the gap rests on the DFT code's correction for that basis, and may be off by a few tenths of an eV. Spin–orbit coupling changes r²SCAN's gap by under 0.02 eV."], "on_the_method": {"caveats": ["The compact d levels of Ag converge very slowly with the basis in GW, so where they form a band edge, the gap rests on the DFT code's correction for that basis, and may be off by a few tenths of an eV.", "The numerical error is about ±0.25 eV, mostly from the basis. That error's share from the basis isn't measured for this crystal, but is taken as 40% of the correction, and at least 0.25 eV."], "uncertainty_of_the_calculation": {"band gap": "0.25 eV"}}}, "run_times": {"this_calculation": ["G₀W₀@PBE quasiparticle energies with their ground state, 3 runs (8 atoms, 435 bands, 100 eV screening cutoff): from 65 s (16 k-points) to 13 min (4×4×4 k-mesh) on 4 vCPUs (AMD EPYC), summing to 16 min.", "r²SCAN single point with band energies, 3 runs (8 atoms, 75 k-points): from 10 s (bands at 3 k-points) to 11 s (bands at 5 k-points) on 4 vCPUs, summing to 31 s.", "G₀W₀@PBE quasiparticle energies without the basis correction, with their ground state (8 atoms, 4×4×4 k-mesh, 435 bands, 100 eV screening cutoff): 2.6 min on 4 vCPUs (Intel Xeon).", "G₀W₀@PBE quasiparticle energies with the basis correction, with their ground state (8 atoms, 4×4×4 k-mesh, 269 bands, 100 eV screening cutoff): 2.6 min on 4 vCPUs (Intel Xeon).", "r²SCAN+SOC single point with band energies (8 atoms, 75 k-points, with a search for the band edges over many further k-points): 38 s on 16 vCPUs (Intel Xeon).", "Together these used 97 vCPU-minutes."]}}